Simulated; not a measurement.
{"formula": "CaNi3Si2", "space_group": "C2/m", "property": "band gap", "method": {"name": "HSE06, without phonons or spin–orbit coupling", "program": "dft", "known_error": "In our tests HSE06 closed several narrow gaps, of up to 0.3 eV, and an optical one of 0.75 eV. A zero can also be false where the real crystal has a lower symmetry."}, "structure": {"cell": {"a": 14.157, "b": 3.808, "c": 7.104, "beta": 113.92}, "sites": [["Ca", "4i", 0.157, 0, 0.0741], ["Ni", "4i", 0.0304, 0, 0.3566], ["Ni", "4i", 0.3194, 0, 0.5664], ["Ni", "4i", 0.4086, 0, 0.3385], ["Si", "4i", 0.1769, 0, 0.6397], ["Si", "4i", 0.482, 0, 0.8204]], "relaxed_in": "r²SCAN", "starting_structure": "a calculated one from the Alexandria database"}, "values": {"band_gap_eV": 0.0}, "ground_state": {"method": "r²SCAN", "program": "dft", "energy_above_hull_meV_per_atom": 58, "band_gap_eV": 0.0, "magnetic_order": "none"}, "notes_on_the_results": {"notes": ["The remaining notes are on the crystal's structure and ground state.", "The crystal lies 58 meV per atom above another structure of this formula, one from our own calculations in space group Imma."]}, "run_times": {"this_property": ["HSE06 single point with band energies (12 atoms, 80 k-points, bands at 11 k-points): 65 s on 16 vCPUs (Intel Xeon)."]}}